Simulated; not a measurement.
{"fragment": "SiH3N(CH3)2", "formula": "SiC2H9N", "face": "PtSi(011)", "about": "Part of a network of reactions for the thermal atomic layer deposition of PtSi on itself. The slab was cut from the crystal at rev-vdW-DF2's lattice (a = 5.657, b = 3.626, c = 5.967 Å), and is 8.2 Å thick, with its lowest 50% of atoms held and Si outermost. In rev-vdW-DF2 it had the lowest surface energy of 37 endings of 9 low-index faces that aren't polar, each in its smallest cell, at chemical potentials midway between those of the film's equilibria with its two neighbouring solids. In rev-vdW-DF2's tests of this slab with Cl, CO and an adatom, a finer k-mesh than the energies' moved an energy of adsorption by up to 0.02 eV (1.4%), and more held layers by 0.11 eV (9.7%), where the percentages are of those energies' mean size.", "method": "Plane-wave PAW DFT. rev-vdW-DF2 made the structures and vibrations, from starts that learned potentials proposed, and r²SCAN+rVV10, optB88-vdW and RPBE are single points on those structures. optB88-vdW is close kin to rev-vdW-DF2, so their agreement shows little, and RPBE has no dispersion, so it binds large fragments too weakly. A star marks what is adsorbed. Each fragment is alone in its cell on a clean face, where a film that grows is crowded and rough. Energies are electronic, with no zero-point energy unless they say so. The slab is Pt48Si48, with its lowest 48 atoms held, in a cell of 1.58 nm² by 25 Å, with a dipole correction. Its k-mesh is 2×2 shifted for structures and 2×2 shifted for energies, which are extrapolated from a Gaussian smearing of 0.2 eV. Each energy had a search for lower electronic states. rev-vdW-DF2's also tested for a magnet, and the other methods have spin only where it found one. Free molecules and solids were relaxed in rev-vdW-DF2 too, in cells and meshes of their own, and each method has one cutoff for them and the slab. Atoms count as bonded within 1.22 times the sum of their covalent radii plus 0.1 Å, and hollows of different stacking aren't told apart. Wavenumbers are with the slab held still, so by the reduced mass the stretch of a bond to one of its atoms is too low, by up to about half where that atom is much the lighter.", "search": "The learned potential PET-MAD relaxed 112 starts, which were made by bringing the free molecule down onto the face, so a form that lies behind a barrier isn't among them. It then tried 64 changes to the lowest. Another learned potential relaxed 144 more starts. DFT relaxed 4 of the proposed structures.", "known_errors": ["Against 9 binding energies of H, O and small molecules on Ru, Rh and Ir, derived from measurements, the mean absolute error was 0.33 eV (29% of the mean size) in rev-vdW-DF2, 0.49 (43%) in r²SCAN+rVV10, 0.33 (29%) in optB88-vdW and 0.29 (25%) in RPBE. In rev-vdW-DF2, all of them were too strong. RPBE's error is mostly that of NH₃ and two alkanes, which it binds too weakly or not at all. In rev-vdW-DF2, 7 differences between them of over 0.2 eV (0.61 on average) were 25% off, and 100% had the right sign. So rev-vdW-DF2 missed our pass mark (0.2 eV and 25%, with differences under 50% off and 85% right in sign). Trends between faces are barely tested. No measured case had a halogen, a precursor or a large ligand, or was on Mo or a compound.", "A random 75 early fragments were searched again, about three times as hard and from another seed. In rev-vdW-DF2 that found a state over 0.1 eV lower (3% of a mean formation energy) in 6 of them, by at most 0.8 eV. The larger ones among them had had about 50 to 65 starts on PET-MAD, where later ones have 112."], "adsorption_energy_eV": {"reaction": "SiH3N(CH3)2(g) → SiH3N(CH3)2*", "rev-vdW-DF2": -1.39, "r²SCAN+rVV10": -1.63, "optB88-vdW": -1.43, "RPBE": -0.31, "range": "1.32 eV, 111% of their mean size (0.24 eV without RPBE)", "signs": "agree"}, "formation_energy_eV": {"reaction": "2 CH4(g) + NH3(g) + SiH4(g) → SiH3N(CH3)2* + 3 H2(g)", "rev-vdW-DF2": 0.23, "r²SCAN+rVV10": 0.23, "optB88-vdW": 0.15, "RPBE": 1.82, "range": "1.67 eV, 275% of their mean size (0.08 eV without RPBE)", "signs": "agree"}, "desorption": {"about": "Whole, by detailed balance with an ideal gas, assuming that every collision sticks with no barrier, on 15 sites a nm². It may react sooner. The adsorbate's atoms vibrate harmonically on a rigid slab, with imaginary modes and those under 50 cm⁻¹ raised to that, which understates the entropy of what is loosely bound.", "°C": [200, 300, 400], "rev-vdW-DF2_zero_point_change_on_adsorbing_eV": 0.07, "free_energy_of_adsorption_at_10_Pa_eV": {"rev-vdW-DF2": [0.03, 0.31, 0.58], "r²SCAN+rVV10": [-0.21, 0.07, 0.34], "optB88-vdW": [-0.01, 0.27, 0.54]}, "log10_rate_constant_per_s": {"rev-vdW-DF2": [4.3, 6.6, 8.2], "r²SCAN+rVV10": [1.7, 4.5, 6.4], "optB88-vdW": [3.8, 6.3, 7.9], "range": [2.6, 2.1, 1.8]}, "unbound_at_this_structure_or_too_weakly_bound_for_a_rate_in": ["RPBE"]}, "in_rev-vdW-DF2": {"bonded": "N to 1 Si", "bonds_to_the_slab_Å": {"N5–Si(s)": [1.98]}, "own_bonds_Å": {"C1–N5": 1.5, "N5–C6": 1.5, "N5–Si10": 1.85, "Si10–H11": 1.48, "Si10–H12": 1.49, "Si10–H13": 1.48}, "bader_charge_e": -0.01, "bader_charges_e": {"C1": 0.25, "N5": -1.52, "C6": 0.25, "Si10": 2.7}, "work_function_eV": {"clean": 5.07, "with_it": 4.11}, "largest_move_of_a_slab_atom_Å": 0.12, "wavenumbers_cm-1": "39 57 94 150 196 221 232 266 281 288 326 454 588 630 670 852 879 884 912 978 1081 1089 1156 1199 1387 1415 1422 1425 1443 1444 2150 2210 2234 2926 2933 3009 3012 3018 3028", "structure_Å": "C1 0.00 0.00 2.34; H2 0.93 -0.33 1.85; H3 0.09 -0.12 3.43; H4 -0.17 1.06 2.09; N5 -1.15 -0.83 1.84; C6 -0.91 -2.25 2.28; H7 0.01 -2.63 1.80; H8 -1.75 -2.89 1.98; H9 -0.79 -2.27 3.38; Si10 -2.70 -0.20 2.63; H11 -2.85 1.22 2.23; H12 -2.40 -0.35 4.08; H13 -3.81 -1.09 2.21; Si(s) -1.35 -0.70 -0.12"}, "run_times": ["a search for a fragment's poses with the learned potential PET-MAD (109 atoms): 1,189 s on 16 vCPUs (Intel Xeon).", "relaxations with a learned potential, and not DFT (109 atoms): 22 s on one shared H100.", "rev-vdW-DF2 relaxation of a slab, 5 runs (96 to 109 atoms): 43 to 650 s each on 16 vCPUs (AMD EPYC, Intel Xeon).", "rev-vdW-DF2 single point on a slab, with a search for lower electronic states, 3 runs (96 to 109 atoms): 25 to 497 s each on 16 vCPUs (AMD EPYC).", "r²SCAN+rVV10 single point on a slab, with a search for lower electronic states, 2 runs (96 to 109 atoms): 137 to 261 s each on 16 vCPUs (AMD EPYC, Intel Xeon).", "optB88-vdW single point on a slab, with a search for lower electronic states, 2 runs (96 to 109 atoms): 42 to 55 s each on 16 vCPUs (AMD EPYC).", "RPBE single point on a slab, with a search for lower electronic states, 2 runs (96 to 109 atoms): 25 to 34 s each on 16 vCPUs (AMD EPYC).", "rev-vdW-DF2 force constants of an adsorbate by finite differences in the DFT code, 3 runs (109 atoms): 413 to 1,123 s each on 16 vCPUs (AMD EPYC, Intel Xeon)."]}